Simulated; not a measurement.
{"formula": "Pt4Ge3Si", "space_group": "Pm", "property": "optical response and colour of a metal", "method": {"name": "r²SCAN", "program": "dft", "known_error": "In our tests on 21 metals, its reflectance near 633 nm missed the measured one by 4 percentage points in the median, but by 19 to 28 in copper, TiN and AuAl₂, and in an earlier test by 38 in VN."}, "notes": ["The spectrum is that of independent particles, without local fields or spin–orbit coupling. The free electrons' damping isn't calculated, but taken as 0.1 eV. The transitions between bands are smeared by 0.1 eV, and their lifetimes, which would smooth peaks and dips, are left out.", "A reflectance is a flat surface's at normal incidence, and the colour is that of its mirror reflection in daylight. They and ε are means over polarisations. The film is free-standing and has that mean ε, and the sunlight is AM1.5G. The sphere is far smaller than the wavelength, and a value for a range is a mean over photon energy.", "The lowest plasmon is taken as the first energy at which ε₁ rises through zero with an ε₂ under 2, or under 5 if that zero is sharp. The strongest peak of energy loss can lie far higher. Over 8 eV ε₁ often grazes zero, so the plasmon can be many eV wide, and another zero could have counted. Its energy hasn't been tested against measurement."], "values": {"unscreened_plasma_energy_of_free_electrons_eV": 4.46, "least_unscreened_plasma_energy_over_polarisations_eV": 4.2, "polarisation_of_plasmon_and_onset": "in the direction in which the crystal conducts best", "lowest_plasmon_eV": 19.01, "interband_onset_eV": null, "reflectance_percent": {"450 nm": 54, "550 nm": 47, "633 nm": 47, "650 nm": 47}, "permittivity_at_633_nm": {"ε1": 8.0, "ε2": 18}, "interband_ε2": {"0.5 eV": 38, "0.75 eV": 31, "1 eV": 22, "1.25 eV": 16, "1.5 eV": 16, "2 eV": 17, "3 eV": 17, "5 eV": 11}, "colour_CIELAB": {"L*": 75, "a*": 0, "b*": -5, "C*": 5}, "sunlight_absorbed_by_an_opaque_piece_percent": 47, "daylight_through_a_10_nm_film_percent": 23, "width_of_hyperbolic_range_eV": 0.0, "absorption_of_a_small_sphere_in_water_um2_per_um3": {"400 to 700 nm": 11, "700 to 1350 nm": 6.5}, "mean_interband_ε2_from_800_to_2500_nm": 24}, "structure": {"cell": {"a": 5.742, "b": 3.679, "c": 6.094, "beta": 90.15}, "sites": [["Pt", "1a", 0, 0, 0], ["Pt", "1a", 0.4855, 0, 0.1043], ["Pt", "1b", 0.006, 0.5, 0.6256], ["Pt", "1b", 0.4973, 0.5, 0.5052], ["Ge", "1a", 0.1807, 0, 0.3962], ["Ge", "1a", 0.6826, 0, 0.7236], ["Ge", "1b", 0.8098, 0.5, 0.2227], ["Si", "1b", 0.3112, 0.5, 0.8932]], "relaxed_in": "r²SCAN", "starting_structure": "a calculated one from the Open Quantum Materials Database"}, "ground_state": {"method": "r²SCAN", "program": "dft", "energy_above_hull_meV_per_atom": 22, "magnetic_order": "none"}, "notes_on_the_results": {"notes": ["The free electrons' plasma energy is 4.46 eV (4.7 along b, 4.4 at 19° from a and 4.2 at 19° from c). The plasmon is given for light polarised in the direction in which the crystal conducts best. That polarisation's ε₁ first rises through zero at 1.42 eV, but with an ε₂ of 19 that is too damped to count as a plasmon. The lowest zero that is sharp, or has little loss, is the plasmon at 19.01 eV.", "Up to 8 eV, the mean ε₂ of the transitions between bands has a local peak of 22 at 2.6 eV. For light polarised in the direction in which the crystal conducts best, the ε₂ of the transitions between bands is already over 1 at 0.3 eV, the lowest energy that is looked at, so no onset is given. A clear window, in which it stays under 1 just above the plasmon, is looked for only where the plasmon lies under 5 eV.", "At 633 nm, depending on the polarisation, the reflectance runs from 45 to 48%, a contrast of 3 points.", "The absorption of a small sphere of it in water has no strong, clear peak between 0.5 and 5 eV, but rises to 45 μm² per μm³ by 5 eV. The sphere's plasmon needs ε₁ near −3.5 and a small ε₂.", "From 2.61 eV to 4.20 eV, ε₁ is negative for one polarisation and positive for another, and that is the widest of several such stretches. But to count as hyperbolic it has to be larger in size than ε₂ in both, and no such range is 0.05 eV wide. Within that stretch it comes nearest at 3.24 eV, where ε is −3.0 + 14i along b and 3.1 + 14i at 4° from c."]}, "run_times": {"this_property": ["r²SCAN single point with independent-particle optics (8 atoms, 448 k-points, 112-point k-mesh for the optics, 121 bands, k·p interpolation between the k-points): 1.8 min on 4 vCPUs (AMD EPYC)."]}}